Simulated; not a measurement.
{"formula": "C14H9CuN6S", "space_group": "P-1", "property": "spin–orbit splittings at the band edges", "method": {"name": "r²SCAN with spin–orbit coupling", "program": "dft", "known_error": "In our tests on 11 semiconductors with no atom heavier than tellurium, r²SCAN's split-off energies were typically 5% under the measured ones (in Carrier and Wei, arXiv:cond-mat/0403409), while its gaps are usually too narrow, and its spin splittings have had only one test against measurement (Sakano et al., arXiv:1205.3005)."}, "notes": ["The bands, and so the gap, were made self-consistent with spin–orbit coupling, with no atom moved.", "The crystal has an inversion, which with time reversal keeps every level twofold, so no band's spins are split.", "Coordinates of k are in the reciprocal axes of the conventional cell.", "The remaining notes are on the crystal's structure and ground state.", "r²SCAN+rVV10 puts Cu's and Ag's filled d levels too high, so such a compound's gap is typically 0.6 to 1.1 eV too narrow, and can close."], "values": {"r²SCAN_gap_without_the_coupling_eV": 0.67, "r²SCAN_gap_with_the_coupling_eV": 0.67, "valence_top_at": "zone-boundary point k = (0.5, 0, 0)", "conduction_bottom_at": "zone-boundary point k = (0.5, 0, 0.5)", "valence_spin_splitting_meV": 0, "valence_spin_splitting_coefficient_α_eV_Å": 0, "conduction_spin_splitting_meV": 0, "conduction_spin_splitting_coefficient_α_eV_Å": 0}, "structure": {"cell": {"a": 5.629, "b": 8.407, "c": 13.746, "alpha": 84.65, "beta": 83.71, "gamma": 85.66}, "sites": [["Cu", "2i", 0.1018, 0.3456, 0.004], ["C", "2i", 0.0156, 0.9584, 0.8866], ["C", "2i", 0.1266, 0.8248, 0.3718], ["C", "2i", 0.1541, 0.0654, 0.8275], ["C", "2i", 0.1747, 0.7465, 0.6334], ["C", "2i", 0.2523, 0.5875, 0.6543], ["C", "2i", 0.3094, 0.7546, 0.8671], ["C", "2i", 0.3665, 0.35, 0.4299], ["C", "2i", 0.3806, 0.0134, 0.7863], ["C", "2i", 0.389, 0.6201, 0.0843], ["C", "2i", 0.4192, 0.6291, 0.3552], ["C", "2i", 0.4601, 0.8544, 0.8082], ["C", "2i", 0.4614, 0.1938, 0.4468], ["C", "2i", 0.4717, 0.8762, 0.2798], ["C", "2i", 0.4879, 0.5379, 0.6229], ["N", "2i", 0.0896, 0.8041, 0.9065], ["N", "2i", 0.1956, 0.6718, 0.3925], ["N", "2i", 0.2545, 0.9324, 0.3163], ["N", "2i", 0.3135, 0.8554, 0.5842], ["N", "2i", 0.4225, 0.3338, 0.9449], ["N", "2i", 0.4363, 0.273, 0.701], ["H", "2i", -0.0063, 0.7902, 0.6582], ["H", "2i", 0.051, 0.1329, 0.5981], ["H", "2i", 0.0867, 0.1881, 0.8129], ["H", "2i", 0.1621, 1.0046, 0.081], ["H", "2i", 0.1327, 0.5034, 0.6939], ["H", "2i", 0.1842, 0.3848, 0.4578], ["H", "2i", 0.3632, 0.6296, 0.8835], ["H", "2i", 0.353, 0.1029, 0.487], ["H", "2i", 0.3656, 0.1923, 0.2218], ["S", "2i", 0.1277, 0.5497, 0.1227]], "relaxed_in": "r²SCAN+rVV10", "starting_structure": "a measured one from the Crystallography Open Database"}, "ground_state": {"method": "r²SCAN+rVV10", "program": "dft", "energy_above_hull_meV_per_atom": 238, "magnetic_order": "none"}, "notes_on_the_results": {"notes": ["Without the coupling, neither edge is a threefold level that lies clear of the other bands, so no split-off energy is given."]}, "run_times": {"this_property": ["r²SCAN single point, 2 runs (62 atoms): 11 s (16 k-points) and 22 s (72 k-points) on 16 vCPUs (AMD EPYC).", "r²SCAN single point with band energies, 2 runs (62 atoms, 40 k-points): 27 s (bands at 52 k-points) and 44 s (bands at 130 k-points) on 16 vCPUs (AMD EPYC).", "r²SCAN+SOC single point with band energies (62 atoms, 24 k-points, with a search for the band edges over many further k-points): 46 s on 16 vCPUs (AMD EPYC).", "Together these used 40 vCPU-minutes."]}}